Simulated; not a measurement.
{"molecule": "ZrCl4(CO)", "what": "The cross section and rate for the ionisation of carbonyltetrachlorozirconium by electrons, with its polarisability, in the gas", "formula": "CCl4OZr", "ligands": {"CO": "carbonyl"}, "about": "Each species is calculated as one molecule in vacuum, in its lowest form found. Molecules are chosen to fill series, and some have never been made.", "series": ["The ions of MCl4(CO), in the gas", "The ions of Zr(CO)X4, in the gas", "The ions of ZrCl4L (L neutral), in the gas"], "method": {"structure": "The lowest form found of the neutral, a singlet, from starts that the learned potential OrbMol-v2 proposed. It was relaxed in ωB97X-D3(BJ), in PySCF.", "cross_section": "The binary-encounter-Bethe (BEB) model of Kim and Rudd (Phys. Rev. A 50, 3954), a formula with no fitted constant, on the binding and kinetic energies of Hartree–Fock orbitals from PySCF 2.15.1. Those are in def2-TZVP. The level with the largest share (88%) of the orbital that ωB97X-D3(BJ)'s ion lacks is moved to ωB97M-V's vertical ionisation energy, as is any that lies above that, and the others keep Hartree–Fock's energies, which are often too deep. The rates depend strongly on those levels, so they're rougher than the peak. It's the total over all the ions that a collision gives, but leaves out excitation followed by autoionisation. Orbitals of like energies are listed together. Atoms beyond Ne have that basis uncontracted, and SBKJC core potentials, after Huo and Kim (Chem. Phys. Lett. 319, 576). Ionisation from those cores is left out.", "on_G₀W₀'s_levels": "The same sum, on ωB97X-D3(BJ)'s orbitals in that basis, with their binding energies from PySCF's G₀W₀ (density-fitted, by analytic continuation), and with no level moved. Each estimates a band of the photoelectron spectrum, without spin–orbit coupling, though beyond about 20 eV a real band often breaks up into satellites. Levels that DFT puts deeper than 40 eV only keep DFT's energies, and are marked so. A level's make-up is Löwdin's, in the free atoms' orbitals.", "dipole_and_polarisability": "ωB97M-V without its VV10 term, in PySCF, with all electrons in x2c-TZVPPall and diffuse functions. The polarisability is the electronic part alone, from the dipole in small static fields."}, "checks_against_measurements": ["On 1 measured peak cross section of a transition metal's compound, BEB on Hartree–Fock's levels is off by 0.30 Å² (2.0%), but that is too few to judge. BEB on G₀W₀'s levels is off by 9.7%.", "The rates, and the cross sections away from the peak, aren't checked.", "On 23 measured first photoelectron bands of transition metals' compounds (mostly closed shells), G₀W₀ is off by a mean of 0.25 eV (2.6%) and at most 0.7 eV, which passes the limit of 5% that was set beforehand. Their deeper levels aren't checked.", "On 16 measured polarisabilities (of hydrides, halides, three metallocenes and OsO4), ωB97M-V is off by a mean of 0.31 Å³ (3.6%), which passes the limit of 6% that was set beforehand, as do its trends. It had no case like this one, so this counts as unchecked."], "vertical_ionisation_energy_eV": {"ωB97M-V": 11.59, "PBE0-D3(BJ)": 11.15, "r²SCAN-D4": 10.85, "B2GP-PLYP-D3(BJ)": 11.54, "CCSD(T)": 11.62}, "Hartree–Fock_orbitals_[binding_eV,kinetic_eV,electrons]": [[12.7, 23.9, 4, "moved to the ionisation energy"], [12.9, 23.3, 2], [12.9, 26.6, 2], [13.5, 22.6, 4], [14.0, 21.7, 4], [14.2, 26.3, 2], [14.5, 25.8, 4], [14.8, 24.5, 2], [18.3, 39.9, 2], [18.9, 53.9, 4], [23.3, 71.8, 2], [29.4, 16.5, 6], [29.9, 14.8, 2], [43.0, 79.0, 2], [44.3, 40.4, 6], [71.8, 27.8, 2], [310.8, 436.2, 2], [563.9, 794.4, 2]], "BEB_cross_section_Å²": {"12 eV": 0.0854, "15 eV": 1.54, "20 eV": 5.81, "30 eV": 11.7, "50 eV": 16.6, "70 eV": 17.7, "100 eV": 17.3, "200 eV": 13.8, "500 eV": 8.09, "1000 eV": 4.9}, "its_peak": {"eV": 76, "Å²": 17.7}, "BEB_rate_coefficient_for_Maxwellian_electrons_m³_per_s": {"kT = 2 eV": {"value": 2.1e-16, "with_the_methods'_highest_and_lowest_ionisation_energies": [2.1e-16, 2.7e-16]}, "kT = 3 eV": {"value": 2.4e-15, "with_the_methods'_highest_and_lowest_ionisation_energies": [2.4e-15, 2.7e-15]}, "kT = 5 eV": {"value": 1.9e-14, "with_the_methods'_highest_and_lowest_ionisation_energies": [1.9e-14, 2.1e-14]}, "kT = 10 eV": {"value": 1.1e-13, "with_the_methods'_highest_and_lowest_ionisation_energies": [1.1e-13, 1.2e-13]}}, "on_G₀W₀'s_levels": {"G₀W₀_levels_[binding_eV,kinetic_eV,electrons,make-up]": [[11.8, 24.3, 4, "99% Cl 3p"], [11.9, 27.9, 2, "90% Cl 3p"], [12.0, 23.7, 2, "100% Cl 3p"], [12.5, 23.1, 4, "97% Cl 3p"], [13.0, 22.7, 4, "80% Cl 3p"], [13.1, 25.9, 2, "85% Cl 3p"], [13.3, 26.1, 4, "78% Cl 3p"], [13.6, 24.9, 2, "83% Cl 3p"], [16.4, 40.5, 2, "33% C 2s, 28% C 2p"], [18.1, 55.3, 4, "69% O 2p, 27% C 2p"], [20.9, 72.1, 2, "60% O 2p, 21% O 2s"], [24.6, 16.1, 8, "90% Cl 3s"], [37.1, 80.3, 2, "57% O 2s"], [39.0, 40.3, 6, "97% Zr 4p"], [63.1, 27.9, 2, "97% Zr 4s", "DFT's"], [284.3, 435.3, 2, "99% C 1s", "DFT's"], [527.2, 793.7, 2, "100% O 1s", "DFT's"]], "BEB_cross_section_Å²": {"12 eV": 0.0553, "15 eV": 2.55, "20 eV": 7.4, "30 eV": 14.0, "50 eV": 19.2, "70 eV": 20.2, "100 eV": 19.6, "200 eV": 15.4, "500 eV": 8.96, "1000 eV": 5.41}, "its_peak": {"eV": 72, "Å²": 20.3}, "BEB_rate_coefficient_for_Maxwellian_electrons_m³_per_s": {"kT = 2 eV": 3.1e-16, "kT = 3 eV": 3.3e-15, "kT = 5 eV": 2.5e-14, "kT = 10 eV": 1.4e-13}, "agreement": "Its first level, at 11.76 eV, is 1% above ωB97M-V's vertical ionisation energy without its spin–orbit shift. Its peak is 14% above that on Hartree–Fock's levels, and its rate at kT = 3 eV is 37% above theirs."}, "in_ωB97M-V": {"dipole_moment_D": 2.33, "mean_polarisability_Å³": 16.4}, "atoms_in_ωB97X-D3(BJ)_Å": "Zr 0.000 0.000 0.000; Cl 1.943 -0.255 -1.272; Cl -0.372 2.133 0.878; Cl 0.517 -1.209 1.909; Cl -1.889 -1.127 -0.787; C -0.576 1.372 -2.144; O -0.820 1.965 -3.061", "run_times": ["ωB97X-D3(BJ) relaxations of a neutral species, with its vibrations, and its single points in four functionals and with spin–orbit coupling, and its ions at that structure, its Hartree–Fock orbitals and its dipole in small fields, in PySCF (7 atoms): 888 s on 8 vCPUs (Intel Xeon).", "ωB97X-D3(BJ) single points of a neutral and its cation, with the neutral's Hartree–Fock orbitals and G0W0 levels, in PySCF (7 atoms): 159 s on 8 vCPUs (AMD EPYC)."]}